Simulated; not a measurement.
{"formula": "C16H20Cl2CuN4O10", "space_group": "P-1", "property": "band gap", "method": {"name": "HSE06, without phonons or spin–orbit coupling", "program": "dft", "known_error": "In our tests on nine magnetic oxides of copper, HSE06's gap was always wider than the measured one, by 1.4 eV on average."}, "notes": ["The least direct gap is taken within one spin.", "Excitations within a partly filled d shell can absorb light far below this gap.", "Coordinates of k are in the reciprocal axes of the conventional cell.", "The remaining notes are on the crystal's structure and ground state.", "r²SCAN+rVV10 can choose the wrong magnetic order, or give one to a crystal that really has none."], "caution": "The crystal's structure or ground state is in some doubt; see the notes after the results.", "structure": {"cell": {"a": 7.667, "b": 8.016, "c": 8.874, "alpha": 73.62, "beta": 72.94, "gamma": 76.21}, "sites": [["N", "2i", 0.0462, 0.1766, 0.0953], ["N", "2i", 0.28, 0.9443, 0.6292], ["H", "2i", 0.1168, 0.3501, 0.5134], ["H", "2i", 0.1323, 0.5786, 0.202], ["H", "2i", 0.1808, 0.5061, 0.7068], ["H", "2i", 0.2985, 0.2156, 0.4012], ["H", "2i", 0.3231, 0.1363, 0.9784], ["H", "2i", 0.3162, 0.8105, 0.8582], ["H", "2i", 0.3317, 0.9325, 0.5125], ["H", "2i", 0.3458, 0.3241, 0.5311], ["H", "2i", 0.3935, 0.3883, 0.0454], ["H", "2i", 0.3823, 0.6813, 0.7122], ["Cu", "1a", 0, 0, 0], ["C", "2i", 0.0645, 0.5826, 0.7749], ["C", "2i", 0.0922, 0.7278, 0.815], ["C", "2i", 0.1101, 0.4633, 0.1743], ["C", "2i", 0.2166, 0.2182, 0.0491], ["C", "2i", 0.2141, 0.1046, 0.6561], ["C", "2i", 0.2459, 0.2572, 0.5153], ["C", "2i", 0.2539, 0.3597, 0.0873], ["C", "2i", 0.2779, 0.7852, 0.7584], ["O", "2i", 0.1339, 0.133, 0.7941], ["O", "2i", 0.1794, 0.7487, 0.3967], ["O", "2i", 0.3149, 0.8088, 0.1136], ["O", "2i", 0.4226, 0.915, 0.2879], ["O", "2i", 0.4837, 0.6091, 0.2941], ["Cl", "2i", 0.3493, 0.7694, 0.2737]], "relaxed_in": "r²SCAN+rVV10", "starting_structure": "a measured one from the Crystallography Open Database"}, "values": {"band_gap_eV": 3.93, "gap_type": "between opposite spins", "valence_top_at": "zone-boundary point k = (0, 0, 0.5)", "conduction_bottom_at": "zone-boundary point k = (0.5, 0.5, 0.5)", "least_direct_gap_eV": 4.0, "least_direct_gap_at": "zone-boundary point k = (0, 0.5, 0)", "sizes_of_the_largest_moments_within_atomic_spheres_μB": {"Cu": 0.73}}, "ground_state": {"method": "r²SCAN+rVV10", "program": "dft", "energy_above_hull_meV_per_atom": 500, "band_gap_eV": 1.77, "magnetic_order": "ferromagnetic", "kind_of_order_is_decided_in_this_method": false}, "notes_on_the_results": {"notes": ["The valence top is in the majority spin, and the conduction bottom in the other.", "The remaining notes are on the crystal's structure and ground state.", "The magnetic order is undecided, since the lowest states are too close to rank with confidence. The spins lie 7.7 Å or more apart and hardly couple, so they would be paramagnetic at all but the lowest temperatures."]}, "run_times": {"this_property": ["HSE06 single point with band energies (53 atoms, 18 k-points, bands at 6 k-points, spin-polarised): 59 s on 16 vCPUs (AMD EPYC)."]}}